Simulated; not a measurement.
{"formula": "Ba4Bi2O", "space_group": "I4mm", "property": "point defect", "of": {"defect": "interstitial H"}, "method": {"name": "HSE06 supercell at one k-point, with the atoms held where r²SCAN+rVV10 left them after a search in PBEsol, and corrected for its size", "program": "VASP 6.6.1, with our DFT code for the band gap and the permittivities, and pydefect 0.10.1 for the correction", "known_error": "Hydrogen's levels were 0.09 eV from measured ones on average in eight semiconductors."}, "notes": ["Charges from +1 to −1 were calculated, in a supercell of 56 atoms whose images lie 10.5 Å apart. There, at one mean-value k-point, away from Γ, VASP relaxed eleven defect structures with PBEsol, and then, with r²SCAN+rVV10, the best at each charge that the defect held. A relaxation stops, often at its first step in the second functional, once it is predicted to gain under 4 meV more in the first or 8 meV in the second, and that gain is counted. One that runs out of steps may have up to 50 meV left. The size correction (after Kumagai and Oba) uses a static permittivity of 19 to 24 by axis.", "Only its likeliest places were calculated, so a lower one may have been missed. Only the nearest neighbours are listed, so longer bonds may be left out.", "The remaining notes are on the crystal's structure and ground state.", "The ground state's two gaps alone don't show whether spin–orbit coupling has inverted the bands.", "Without spin–orbit coupling, the gap in r²SCAN+rVV10 of a compound of Pb, Bi or Po can be far wider than the real one, as it is in PbTe and Bi₂Te₃.", "With spin–orbit coupling a gap in r²SCAN+rVV10 is usually too narrow, unless the bands are inverted, so it needn't be nearer the real one than the gap without."], "structure": {"cell": {"a": 5.26, "c": 18.766}, "sites": [["Ba", "2a", 0, 0, 0], ["Ba", "2a", 0, 0, 0.3436], ["Ba", "4b", 0, 0.5, 0.1632], ["Bi", "2a", 0, 0, 0.5276], ["Bi", "2a", 0, 0, 0.8023], ["O", "2a", 0, 0, 0.144]], "relaxed_in": "r²SCAN+rVV10", "starting_structure": "a calculated one from the Materials Project"}, "values": {"host_band_gap_eV": 1.07, "stable_charges": [1, -1], "transition_levels": [{"charges": "+1/-1", "above_valence_band_eV": 0.46, "below_conduction_band_eV": 0.61}]}, "ground_state": {"method": "r²SCAN+rVV10", "program": "our DFT code", "energy_above_hull_meV_per_atom": 0, "magnetic_order": "none"}, "notes_on_the_results": {"notes": ["VASP then ran HSE06 on three of the defect's structures and on the perfect cell, with the atoms held. Those are the states that were stable in r²SCAN or might become so, and the hybrid hasn't tested any other charge. The valence-band top is the perfect cell's highest level, moved by r²SCAN's step from its k-point to the true top, and the gap of 1.1 eV is HSE06's by our DFT code. These values leave out spin–orbit coupling, which narrows the ground state's gap by 0.52 eV.", "As the Fermi level rises through the gap, the defect's charge goes from +1 to −1. (+1/−1) lies 0.46 eV above the valence-band top and 0.61 eV below the conduction-band bottom. It takes more than one electron at once (negative U), and there the charge 0 lies 0.45 eV higher by a hydrogen-like estimate.", "Counting from the valence-band top, the study from r²SCAN+rVV10's energies, in the same gap, has (+1/−1) at 0.32 eV.", "At a charge of +1, it has 1 O at 0.98 Å. At a charge of −1, it has 4 Ba at 2.68 to 2.81 Å."]}, "run_times": {"this_property": ["Our DFT code, r²SCAN single point, 2 runs (7 atoms): 6 s (36 k-points) and 18 s (147 k-points) on 4 vCPUs (Intel Xeon).", "Our DFT code, r²SCAN single point with band energies, 2 runs (7 atoms, 100 k-points): 8 s (bands at 3 k-points) and 15 s (bands at 59 k-points) on 4 vCPUs.", "Our DFT code, HSE06 single point with band energies (7 atoms, 75 k-points, bands at 1 k-point): 65 s on 16 vCPUs (AMD EPYC).", "Our DFT code, r²SCAN single point with band energies (7 atoms, 64 k-points, bands at 4 k-points): 9 s on 4 vCPUs (AMD EPYC).", "Our DFT code, r²SCAN DFPT Γ-point phonons, permittivity and Born charges with their ground state (7 atoms, 100 k-points, 600-point k-mesh for the density and further k-points of its own for the field's response): 52 s on 16 vCPUs (AMD EPYC).", "pydefect, finite-size charge corrections, 17 runs: 2 to 5 s each on 4 vCPUs, summing to 44 s.", "Its runs, timed or not, include those on the perfect crystal, and the semilocal search for the defect's structures."]}}